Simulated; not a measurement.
{"formula": "Ge(SO3)2", "space_group": "P2_1/c", "property": "surface energy and band edges", "of": {"face": "(1 0 -1)", "termination": "O, with O at 0.42 Å beneath it as cut"}, "method": {"name": "r²SCAN on a slab, with HSE06 for the band edges that are marked so", "program": "dft", "known_error": "In our tests on ten faces, ionisation energies were on average 0.4 eV off in HSE06 and 0.8 in r²SCAN, and up to 1.1 and 1.7 too low (MgO), and seven faces' affinities 0.3 and 0.4 eV off on average, and up to 0.9 and 1.2; the surface energy is untested."}, "notes": ["The band edges are the crystal's own, and leave out the face's states in the gap.", "The cut isn't flat, but goes round some atoms.", "The cut breaks 8.4 Ge–O (1.89 Å) bonds per nm², for the two new faces together.", "The slab is bare and stoichiometric. A learned potential (PET-OMat) chose its cut and starting positions, from which r²SCAN relaxed it, with its middle held. A reconstruction may have been missed.", "The remaining notes are on the crystal's structure and ground state.", "The gap in r²SCAN is typically 20 to 30% too narrow, by our tests."], "structure": {"cell": {"a": 4.907, "b": 6.643, "c": 8.67, "beta": 123.88}, "sites": [["Ge", "2a", 0, 0, 0], ["S", "4e", 0.32, 0.1866, 0.8086], ["O", "4e", 0.206, 0.0934, 0.2457], ["O", "4e", 0.2771, 0.1717, 0.9733], ["O", "4e", 0.3035, 0.7152, 0.5857]], "relaxed_in": "r²SCAN", "starting_structure": "a guess, made by putting other elements into another crystal's structure, and relaxing or resizing it with learned potentials", "slab": {"atoms": 90, "thickness_A": 24.5, "surface_cell": {"a": 6.64, "b": 7.2, "gamma": 90.0}}}, "values": {"surface_energy_J_per_m2": 0.81, "ionisation_energy_eV": 8.78, "electron_affinity_eV": 4.81, "ionisation_energy_hse06_eV": 9.56, "electron_affinity_hse06_eV": 4.5, "gap_at_face_eV": 3.23, "filled_surface_states_above_valence_top_eV": 0.74, "tensile_surface_stress_averaged_over_directions_N_per_m": 0.4, "outer_atoms_move_out_from_slab_middle_A": {"O": 0.01}}, "ground_state": {"method": "r²SCAN", "program": "dft", "energy_above_hull_meV_per_atom": 32, "magnetic_order": "none"}, "notes_on_the_results": {"notes": ["Another cut of this face gives 0.74 J/m²."]}, "run_times": {"this_property": ["The learned potential PET-OMat, first guess at the structure, which DFT may not use (18 atoms): 17 s on 4 vCPUs (AMD EPYC).", "The learned potential PET-OMat, screening and relaxations of candidate slabs, 4 runs (at most 128 atoms): from 2.8 min (1 face) to 18 min (12 faces) on 16 vCPUs (AMD EPYC), summing to 27 min.", "r²SCAN relaxation in a fixed cell, 8 runs (cell with vacuum): from 18 s (36 atoms, 12 k-points, 9 steps) to 90 s (90 atoms, 9 k-points, 9 steps) on 16 vCPUs, summing to 5.5 min.", "r²SCAN single point, 8 runs (cell with vacuum): from 11 s (36 atoms, 20 k-points) to 30 s (90 atoms, 12 k-points) on 16 vCPUs (AMD EPYC), summing to 2.6 min.", "r²SCAN single point, 7 runs: from 8 s (18 atoms, 60 k-points) to 23 s (54 atoms, 4 k-points, cell with vacuum) on 4 vCPUs (AMD EPYC), summing to 1.8 min.", "r²SCAN single point with band energies, 4 runs (cell with vacuum): from 31 s (54 atoms, 15 k-points, bands at 29 k-points) to 60 s (90 atoms, 12 k-points, bands at 16 k-points) on 16 vCPUs (AMD EPYC), summing to 3.0 min.", "r²SCAN single point with band energies, 2 runs (18 atoms, bands at 1 k-point): 9 s (24 k-points) and 10 s (36 k-points) on 4 vCPUs (Intel Xeon).", "HSE06 single point with band energies (18 atoms, 24 k-points, bands at 1 k-point): 9 s on 16 vCPUs (AMD EPYC).", "HSE06 single point, 4 runs (cell with vacuum): from 31 s to 64 s (both of those: 54 atoms, 4 k-points) on 16 vCPUs, summing to 3.2 min.", "Together these used 11 vCPU-hours.", "These runs were for 4 cuts of its faces together."]}}